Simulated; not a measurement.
{"step": "Si–H + HF → Si–F + H₂", "site": "a dangling bond on Si, backed by two Si and one O", "place": "1.2 Å into the Si from interface 1, Si(001) under SiO₂", "stack": "SiO₂ on Si(001)", "series": ["a molecule that takes the H off one passivated site (at H133, a dangling bond on Si, backed by two Si and one O) in a stack of SiO₂ on Si(001), by the molecule", "the step X–H + HF → X–F + H₂ (X is the site's own atom), at the dangling bonds in a stack of SiO₂ on Si(001)"], "model": "The clean cell has 258 atoms and is 12.2 × 12.2 Å in the plane. It repeats 18 Å of Si and 12 Å of amorphous SiO₂, with no vacuum. In the plane the Si has r²SCAN's lattice constant (a = 5.444 Å). The film is one small, fully bonded network of about 2.3 g/cm³, which stands in for the glass. The channel's atoms with one, two and three bonds to O number 2, 6 and 2 at interface 1, and 4, 5 and 2 at interface 2. The cell is one of 48 networks that were annealed by switching bonds under a model of springs, with six H atoms on chosen sorts of site. The learned potential PET-MAD relaxed the lowest, and r²SCAN chose among eight for a low energy, a clean gap, a small field in the channel and a usual density. The cell was aged until 47 anneals and pushes with PET-MAD proposed nothing that r²SCAN put 0.01 eV lower. r²SCAN then relaxed its atoms and its period. A real interface has many local structures, and this is only one.", "method": "Plane-wave PAW DFT in our DFT code, with waves that fade out about a cutoff of 510 eV and end at 561, the one k-point (¼, ¼, ¼) and 0.01 eV of Gaussian smearing. A model of springs sketched routes for this step, with its possible partners and the sides from which they meet. A learned potential followed those, and proposed 3 routes. The meta-GGA r²SCAN took a single point at each one's top, and relaxed the ends of each, with all atoms free in a fixed lattice. It ran a climbing-image nudged elastic band of five inner images on 2 of them, and the one with about the lowest top is given, with a preference for the named bonds and for low ends. The screened hybrid HSE06 then relaxed that route's ends and band again. The values in the double range-separated hybrid HISS are single points on HSE06's structures. The values in r²SCAN+rVV10 and the GGA RPBE are single points on r²SCAN's structures. The periodic images of each stage's fitted dipole are removed by this study's own model of layered dielectrics. Every functional's start, top and end were solved with a search for lower electronic states. This is one step at one site of one model, and another mechanism can be lower. The energies have no vibrations, tunnelling or temperature.", "known_errors": "Against 10 measured activation energies of H₂'s reaction with dangling bonds and of the H's loss, with zero-point terms, HSE06 was 0.35 eV off on average (16% of their size). That missed our marks, but beat predicting no change between like cases. The others' mean misses were: HISS 0.36 eV (17%), r²SCAN 0.39 eV (18%). At the Si and Ge of a channel, its barriers counted from H₂ in the gas were on average 0.33 eV too low (21%), and its energies to free an H atom 0.48 eV too high (18%). Some of the measured barriers count from H₂ dissolved in the oxide, which could move that first error by 0.1 eV (6%) either way. Those are all in Si, SiGe, SiC or SiO₂, and no other material's, passivant's or step's energy was checked. In 162 cases drawn at random, a wider search from another seed found a top over 0.1 eV lower in r²SCAN for 11, by up to 1.05 eV (65% of its barrier). In 124 cases, VASP's r²SCAN barrier on the same structures differed by 0.01 eV on average (0.9%). A site alone was relaxed once from the clean stack's structure, with no search for lower forms. ", "notes": ["In r²SCAN another route's start, with the reactants placed otherwise, lies 0.29 eV under this one's, so the barrier from there is that much higher."], "conventions": "The reaction energy is the end's less the start's. Each is this route's own local minimum, with the reactants or the products side by side, and their lowest form can lie well under it. Atoms keep their numbers in the clean stack, but for added ones and the site's own H, which follow those, and z runs across the layers. Each near atom is given in one periodic image, so a bond may cross the cell's edge. An IAO charge is an atom's charge in our DFT code's intrinsic atomic orbitals.", "bonds_in_HSE06": {"broken": ["Si128–H259", "F260–H261"], "formed": ["Si128–F260", "H259–H261"]}, "barrier_eV": {"HSE06": 1.03, "HISS": 1.13, "r²SCAN": 1.02, "r²SCAN+rVV10": 1.04, "RPBE": 0.86}, "reverse_barrier_eV": {"HSE06": 2.34, "HISS": 2.44, "r²SCAN": 2.35, "r²SCAN+rVV10": 2.33, "RPBE": 2.46}, "reaction_energy_eV": {"HSE06": -1.31, "HISS": -1.3, "r²SCAN": -1.33, "r²SCAN+rVV10": -1.29, "RPBE": -1.6}, "eV over the neutral passivated site alone and HF in the gas": {"start": {"HSE06": 0.17, "HISS": 0.11, "r²SCAN": -0.04, "r²SCAN+rVV10": -0.2, "RPBE": 0.58}, "top": {"HSE06": 1.2, "HISS": 1.24, "r²SCAN": 0.98, "r²SCAN+rVV10": 0.83, "RPBE": 1.44}, "end": {"HSE06": -1.14, "HISS": -1.19, "r²SCAN": -1.37, "r²SCAN+rVV10": -1.5, "RPBE": -1.02}}, "eV over the neutral passivated site alone and H₂ in the gas": {"start": {"HSE06": 1.32, "HISS": 1.3, "r²SCAN": 1.3, "r²SCAN+rVV10": 1.18, "RPBE": 1.69}, "top": {"HSE06": 2.35, "HISS": 2.44, "r²SCAN": 2.32, "r²SCAN+rVV10": 2.22, "RPBE": 2.55}, "end": {"HSE06": 0.01, "HISS": 0.0, "r²SCAN": -0.02, "r²SCAN+rVV10": -0.11, "RPBE": 0.09}}, "reaction_energy_between_the_separated_parts_eV": {"HSE06": -1.15, "HISS": -1.19, "r²SCAN": -1.34, "r²SCAN+rVV10": -1.39, "RPBE": -1.11}, "agreement_of_the_functionals": {"spread_of_the_barrier": "0.27 eV, or 26% of HSE06's barrier", "all_give_the_reaction_energy_one_sign": true}, "paths": {"HSE06": {"distance_along_it_angstrom": [0.0, 1.44, 3.23, 4.58, 5.91, 7.36, 8.66], "uncorrected_energy_eV": [0.0, 0.28, 1.03, -0.25, -0.83, -1.21, -1.31], "lengths_angstrom": {"Si128–H259": [1.47, 1.51, 1.68, 2.54, 2.97, 3.32, 3.91], "Si128–F260": [3.05, 2.91, 2.13, 1.64, 1.61, 1.6, 1.59], "H259–H261": [2.34, 1.39, 0.92, 0.74, 0.74, 0.74, 0.74], "F260–H261": [0.95, 0.94, 1.26, 1.93, 2.12, 2.59, 3.43]}}, "r²SCAN": {"distance_along_it_angstrom": [0.0, 0.21, 2.07, 3.77, 5.48, 7.39, 9.16], "uncorrected_energy_eV": [0.0, 0.01, 0.45, 1.02, -0.5, -1.13, -1.32], "lengths_angstrom": {"Si128–H259": [1.48, 1.48, 1.48, 1.68, 2.71, 3.13, 3.93], "Si128–F260": [3.07, 3.04, 2.33, 2.15, 1.63, 1.6, 1.6], "H259–H261": [2.32, 2.36, 2.5, 0.92, 0.74, 0.74, 0.74], "F260–H261": [0.96, 0.96, 0.99, 1.26, 1.99, 2.44, 3.44]}}}, "hydrogen's_vibrations_in_r²SCAN": {"moving_atoms_with_all_others_held": ["H259", "H261"], "harmonic_modes_per_cm": {"start": [693, 751, 788, 955, 2206, 3130], "top": ["702i", 351, 1034, 1141, 1679, 2286], "end": [66, 134, 166, 210, 240, 4412]}, "zero_point_energy_to_add_eV": {"barrier": {"H": -0.126, "D": -0.089}, "reverse_barrier": {"H": 0.078, "D": 0.055}, "reaction_energy": {"H": -0.204, "D": -0.145}}}, "rates": {"about": "Estimates as (kT/h) exp(−barrier/kT), with any zero-point term above, and with no entropy or tunnelling. They are for atoms that already lie as at that end, so the supply of a reactant isn't in them. A barrier under 0.15 eV has none, nor has a path with no top between its ends, or an end that is held or that lies over a dip. The isotope ratio is from the harmonic partition functions of the modes above. An error of 0.1 eV is a factor of 18 at 125 °C, and of 6 at 400 °C.", "forward at 125 °C": {"log10_per_second": {"HSE06": 1.5, "HISS": 0.2, "r²SCAN": 1.6, "r²SCAN+rVV10": 1.3, "RPBE": 3.6}, "spread_in_decades": 3.4, "rate_over_that_with_D_for_every_moving_H": 3.0}, "forward at 400 °C": {"log10_per_second": {"HSE06": 6.4, "HISS": 5.6, "r²SCAN": 6.5, "r²SCAN+rVV10": 6.3, "RPBE": 7.7}, "spread_in_decades": 2.1, "rate_over_that_with_D_for_every_moving_H": 2.1}, "reverse at 125 °C": {"log10_per_second": {"HSE06": -17.7, "HISS": -19.0, "r²SCAN": -17.8, "r²SCAN+rVV10": -17.6, "RPBE": -19.2}, "spread_in_decades": 1.6, "rate_over_that_with_D_for_every_moving_H": 1.5}, "reverse at 400 °C": {"log10_per_second": {"HSE06": -5.0, "HISS": -5.7, "r²SCAN": -5.0, "r²SCAN+rVV10": -4.9, "RPBE": -5.9}, "spread_in_decades": 1.0, "rate_over_that_with_D_for_every_moving_H": 1.7}}, "electrons_in_HSE06": {"gap of Si, eV": 1.13, "start": {"iao_charges": {"H259": -0.1, "F260": -0.52, "H261": 0.44, "Si128": 0.71}}, "top": {"iao_charges": {"H259": -0.06, "F260": -0.57, "H261": 0.27, "Si128": 0.88}}, "end": {"iao_charges": {"H259": 0.0, "F260": -0.54, "H261": 0.0, "Si128": 1.15}}}, "ends_in_HSE06": {"start": [{"atom": "H259", "bonds_angstrom": {"Si128": 1.475}}, {"atom": "F260", "bonds_angstrom": {"H261": 0.953}}, {"atom": "H261", "bonds_angstrom": {"F260": 0.953}}, {"atom": "Si128", "bonds_angstrom": {"H259": 1.475, "O181": 1.629, "Si117": 2.322, "Si112": 2.343}, "bond_angles_degrees": [102.4, 106.4, 106.8, 108.7, 112.3, 119.1]}], "end": [{"atom": "H259", "bonds_angstrom": {"H261": 0.744}}, {"atom": "F260", "bonds_angstrom": {"Si128": 1.595}}, {"atom": "H261", "bonds_angstrom": {"H259": 0.744}}, {"atom": "Si128", "bonds_angstrom": {"F260": 1.595, "O181": 1.62, "Si112": 2.324, "Si117": 2.326}, "bond_angles_degrees": [104.8, 105.9, 108.2, 111.6, 111.7, 114.1]}]}, "near_atoms_in_HSE06_angstrom": {"start": {"H261": [0.38, 1.71, 0.46], "H259": [-0.19, -0.53, 0.09], "F260": [1.2, 1.27, 0.3], "Si128": [0.23, -1.24, -1.14], "O181": [0.73, -2.72, -0.68], "O216": [-0.79, 2.72, 0.57], "Si112": [2.06, -0.44, -2.35], "Si117": [-1.64, -1.56, -2.48], "O213": [0.66, 0.45, 3.3], "Si129": [-1.12, 3.17, -1.01], "O256": [3.67, 0.31, 0.42], "O199": [-1.24, -1.44, 3.27], "Si162": [-0.82, 0.01, 3.82], "Si119": [0.95, 3.29, -2.22], "Si151": [1.58, 1.79, 3.31], "O222": [0.75, 2.98, 2.62], "Si123": [4.0, -0.33, -1.03], "Si153": [-0.33, 3.77, 1.76], "O247": [3.02, 1.62, 2.59], "Si166": [3.86, 1.69, 1.21], "O196": [3.4, 2.92, 0.27], "Si130": [1.28, -4.2, -1.02], "Si121": [2.92, 3.88, -0.94], "O197": [1.39, -4.78, 0.5], "Si107": [-1.0, -3.42, -3.78], "Si101": [2.68, -2.25, -3.74], "O238": [0.39, 5.06, 1.13], "H139": [4.34, -1.58, 2.76], "O230": [-0.77, -3.57, 4.63], "O243": [1.36, -4.94, 4.21], "O140": [3.91, -4.53, 3.85], "H141": [4.6, -4.64, 3.2], "Si165": [2.74, -5.64, 3.8]}, "top, those over 0.1 Å from the start": {"H261": [0.0, 0.0, 0.0], "H259": [0.23, -0.82, 0.36], "F260": [-0.23, 0.81, -0.94], "Si128": [0.34, -1.22, -1.27], "Si112": [2.16, -0.45, -2.46], "O256": [3.48, 0.31, 0.36], "O196": [3.26, 2.89, 0.3]}, "end, those over 0.1 Å from the start": {"H261": [1.78, -1.93, 2.5], "H259": [1.71, -2.59, 2.18], "F260": [0.04, -0.26, 0.06], "Si128": [0.31, -1.19, -1.2], "Si112": [2.12, -0.44, -2.45], "O256": [3.48, 0.33, 0.34], "O196": [3.26, 2.91, 0.31]}}, "other_routes_in_r²SCAN": ["Its top lies 0.08 eV over the given one's."], "run_times": ["r²SCAN relaxation in our DFT code (258 atoms): 66 s on 16 vCPUs (AMD EPYC).", "r²SCAN single point with a search for lower states in our DFT code, 5 runs (258 to 260 atoms): 119 to 1,001 s each on 16 vCPUs (AMD EPYC, Intel Xeon).", "sketches of the reaction's routes from a model of springs: 4 s on 2 vCPUs (AMD EPYC).", "searches for saddles and their ends with a learned potential, and not DFT (260 atoms): 184 s on one shared H100.", "r²SCAN single point in our DFT code, 3 runs (260 atoms): 45 to 70 s each on 16 vCPUs (AMD EPYC, Intel Xeon).", "r²SCAN relaxation of a reaction's end in our DFT code, 7 runs (258 to 260 atoms): 77 to 331 s each on 16 vCPUs (AMD EPYC, Intel Xeon).", "r²SCAN elastic band in our DFT code, 2 runs (260 atoms): 1,053 to 1,297 s each on 16 vCPUs (AMD EPYC).", "HSE06 relaxation in our DFT code (258 atoms): 20 s on one H100.", "HSE06 single point with a search for lower states in our DFT code, 2 runs (258 atoms): 34 to 35 s each on one H200.", "HSE06 relaxation of a reaction's end in our DFT code, 2 runs (260 atoms): 217 to 605 s each on 16 vCPUs (AMD EPYC, Intel Xeon).", "HSE06 elastic band in our DFT code (260 atoms): 4,812 s on 32 vCPUs (Intel Xeon).", "HSE06 single point with a search for lower states in our DFT code, 3 runs (260 atoms): 36 s each on one H100.", "HSE06 relaxation of a reaction's end in our DFT code (258 atoms): 14 s on one H200.", "HISS single point with a search for lower states in our DFT code, 3 runs (260 atoms): 50 to 51 s each on one H100.", "HISS single point with a search for lower states in our DFT code, 2 runs (258 atoms): 47 to 60 s each on one H200.", "RPBE single point with a search for lower states in our DFT code, 5 runs (258 to 260 atoms): 65 to 214 s each on 16 vCPUs (AMD EPYC, AMD EPYC 9755).", "r²SCAN+rVV10 single point with a search for lower states in our DFT code, 5 runs (258 to 260 atoms): 100 to 282 s each on 16 vCPUs (AMD EPYC, Intel Xeon).", "r²SCAN displacements of hydrogen in our DFT code, 3 runs (260 atoms): 550 to 995 s each on 16 vCPUs (AMD EPYC, Intel Xeon)."]}